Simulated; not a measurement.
{"formula": "MoBr2Cl", "space_group": "Pmmn", "property": "altermagnetism and spin splitting", "method": {"name": "r²SCAN+U+rVV10 (U = 2.7 eV on Mo)", "program": "dft", "known_error": "Its classing of a given order agreed with a second analysis for all 137 antiferromagnets in our tests, and r²SCAN overstated the largest splitting by 40% in the one metal that we set against photoemission (Yang et al., arXiv:2405.12575)."}, "notes": ["These values belong to the calculated collinear order, which may well not be the real one, and another order would have others.", "The remaining notes are on the crystal's structure and ground state.", "r²SCAN+U+rVV10 can choose the wrong magnetic order, or give one to a crystal that really has none."], "caution": "Some of these results are doubtful; see the notes after them.", "structure": {"origin_choice": 2, "cell": {"a": 6.347, "b": 11.121, "c": 6.475}, "sites": [["Mo", "4f", -0.0023, 0.25, 0.2422], ["Br", "2a", 0.25, 0.25, 0.9219], ["Br", "2b", 0.25, 0.75, 0.4345], ["Br", "4e", 0.25, 0.0879, 0.398], ["Cl", "4e", 0.25, 0.6, 0.9039]], "relaxed_in": "r²SCAN+U+rVV10 (U = 2.7 eV on Mo)", "starting_structure": "a calculated one, made by putting other elements into a structure from the Materials Project or the Crystallography Open Database and relaxing it with the learned potential PET-OMat"}, "values": {"is_altermagnet": true, "largest_spin_moment_within_a_sphere_μB": 2.12, "wave_type": "d", "mean_splitting_in_the_top_1_eV_of_filled_states_eV": 0.019, "mean_splitting_in_the_bottom_1_eV_of_empty_states_eV": 0.04, "largest_splitting_in_those_filled_states_eV": 0.11, "is_clearly_below_other_sorts_of_order": false, "best_other_order_less_best_altermagnet_meV_per_magnetic_atom": 0.3}, "ground_state": {"method": "r²SCAN+U+rVV10", "program": "dft", "energy_above_hull_meV_per_atom": 38, "magnetic_order": "antiferromagnetic"}, "notes_on_the_results": {"notes": ["In the calculated order, spins are opposed in all of the Mo–Mo pairs at 3.14 Å and in all at 3.20 Å. The real crystal's pattern can be another.", "It is an altermagnet, of d-wave type. No translation or inversion takes one spin's atoms to the other's, but a twofold rotation does. So the two spins' bands are split, with a sign that changes across two surfaces through Γ. Of the orders that were searched, the best that isn't an altermagnet lies within 0.5 meV per Mo of it, which is too close to rank. That compares the best order of each sort on the structure and k-points of the search's rougher runs, and so leaves out what each gains by relaxing. The two oppose about the same shares of the near pairs of spins, so a list of orders by those shares may show them as one. An order that alternates from cell to cell is no altermagnet. For each of the 7 distinct ways to double the cell, the one that is most like this order was also run, with no atom moved from this order's own relaxed structure. The lowest of those, which alternates across the (010) planes, lies within 0.5 meV per Mo of it, which is too close to rank. The energy that is given for the best other order counts the lowest of the doubled cells too.", "The splittings leave out spin–orbit coupling, and are between each band and the same band of the other spin at its k-point. A mean splitting is over a mesh of 251 k-points that is skewed to keep off the planes where symmetry allows no splitting. The largest splitting found in the top 1 eV of the filled states is 0.11 eV, between −1.06 and −0.95 eV from the valence top, at a point near k = (0.04, 0.06, 0.32). Bands are paired in order of energy, which understates a splitting where they cross. Here k is in the reciprocal axes of the conventional cell.", "The remaining notes are on the crystal's structure and ground state.", "The crystal's relaxation moved far from the starting structure.", "A U works against bonds between atoms of Mo or W, and favours moments in their place. In this crystal, atoms of Mo or W have moments, and their polyhedra share edges or faces. Not all such neighbours really bond. But if these do, their moments, their couplings and the gap may be false, and a form with shorter bonds may be more stable.", "The gap in r²SCAN+U+rVV10 may be too narrow, but a U on Mo or W can also open a gap in a crystal that is really a metal."]}, "run_times": {"this_property": ["r²SCAN+U+rVV10 single point with band energies (16 atoms, 90 k-points, bands at 125 k-points, spin-polarised): 40 s on 16 vCPUs (Intel Xeon).", "r²SCAN+U+rVV10 single point, 8 runs (spin-polarised): from 10 s to 33 s (both of those: 32 atoms, 32 k-points) on 16 vCPUs, summing to 3.1 min.", "Together these used 61 vCPU-minutes."]}}